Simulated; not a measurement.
{"formula": "C5H4N4O", "space_group": "P2_1/c", "property": "Bader charges", "method": {"name": "r²SCAN+rVV10, with Bader's analysis of the density", "program": "our DFT code", "known_error": "In our tests on over 100 crystals, our DFT code's and VASP's mean charges of an element differed by 0.01 e in the median, and by about 0.3 e at most, in perchlorates, where our DFT code's match a calculation with all the electrons."}, "notes": ["Sites are numbered by element in the order of the structure's list, and are given only where an element's atoms differ by 0.05 e or more.", "A Bader charge is not an oxidation state: in a salt it's usually smaller, and in an alloy it also counts how the atoms share the space.", "Our own script averages the atoms' charges, and gives any maximum of the density on a bond between two like atoms of a non-metal or metalloid to those atoms.", "The remaining notes are on the crystal's structure and ground state.", "In a crystal of molecules, the gap in r²SCAN+rVV10 was typically 35 to 45% narrower than by G₀W₀ in our tests."], "caution": "The crystal's structure or ground state is in some doubt; see the notes after the results.", "values": {"mean_charges_e": {"C": 0.41, "H": 0.25, "O": -0.73, "N": -0.57}, "charges_of_unlike_sites_e": {"C1": -0.01, "C2": -0.02, "C3": 0.56, "C4": 0.46, "C5": 1.03, "H1": 0.14, "H2": 0.1, "H3": 0.12, "H4": 0.63, "N1": -0.6, "N2": -1.32, "N3": -0.31, "N4": -0.07}, "mean_basin_volumes_Å3": {"C": 9.1, "H": 4.9, "O": 16.0, "N": 12.6}}, "structure": {"cell": {"a": 3.67, "b": 20.728, "c": 6.986, "beta": 95.22}, "sites": [["C", "4e", 0.0481, 0.0867, 0.0902], ["C", "4e", 0.0926, 0.0557, 0.2661], ["C", "4e", 0.1909, 0.1488, 0.0662], ["C", "4e", 0.2862, 0.0901, 0.4143], ["C", "4e", 0.415, 0.1519, 0.3746], ["H", "4e", 0.0203, 0.5082, 0.2111], ["H", "4e", 0.1031, 0.5646, 0.5328], ["H", "4e", 0.1505, 0.1723, 0.9275], ["H", "4e", 0.3948, 0.7412, 0.3589], ["O", "4e", 0.2228, 0.7256, 0.9179], ["N", "4e", 0.3871, 0.0761, 0.6033], ["N", "4e", 0.3761, 0.1825, 0.206], ["N", "4e", 0.4162, 0.6713, 0.955], ["N", "4e", 0.4318, 0.6253, 0.8207]], "relaxed_in": "r²SCAN+rVV10", "starting_structure": "a measured one from the Crystallography Open Database"}, "ground_state": {"method": "r²SCAN+rVV10", "program": "our DFT code", "energy_above_hull_meV_per_atom": 407, "magnetic_order": "none"}, "notes_on_the_results": {"notes": ["The remaining notes are on the crystal's structure and ground state.", "Another structure of this formula, a measured one (COD 2214388) in space group P2_1/c too, made of separate C₅H₄ON₄ molecules whose atoms are bonded differently, lies 272 meV per atom below the crystal."]}, "run_times": {"this_property": ["Our DFT code, r²SCAN+rVV10 single point with Bader charges (56 atoms, 100 k-points): 35 s on 16 vCPUs (AMD EPYC)."]}}